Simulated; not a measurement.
{"series": "Crystals of M(C4H6)(C5H5)(allyl) (C4H6 is C=CC=C; C5H5 is c1cc[cH-]c1; allyl is C=C[CH2-])", "what_changes": "the metal M, or the crystal's form", "about": "These values are gathered from the members' own records, and the series may have further members that aren't given here. A pair of members is compared in the methods that have both. The methods disagree on it if two put it in opposite orders, each by more than any stated margin, and it's otherwise too close to tell if one is within that margin. Signs are counted likewise. A percentage is null where the mean size is within the margin. Agreement between methods doesn't show that they're right.", "quantities": [{"quantity": "the static energy of sublimation, in kJ/mol", "methods_and_checks": ["Plane-wave PAW DFT in VASP 6.6.1, at 520 eV, without spin–orbit coupling. rev-vdW-DF2 relaxed the crystal, with its cell and in its starting symmetry unless a mode at Γ proved clearly unstable, and the free molecule. r²SCAN-D4, r²SCAN+rVV10 and, in all but the dearest crystals, PBE0-D4 are single points on those structures. The compound is taken to stay this crystal and to evaporate whole: melting, other crystal forms, the loss of a ligand and decomposition weren't calculated, so a value doesn't show that it can be sublimed. In a check against measurements, rev-vdW-DF2 met our marks for enthalpies and temperatures, but missed our mark for changes between like compounds. They're mostly halides, carbonyls, cyclopentadienyls and β-diketonates, with no amide or alkoxide. Some vibrations, single points and gases' shapes were redone after its first scores. On 69 measured crystals the enthalpy's mean error was 13% in rev-vdW-DF2, 13% in r²SCAN-D4, 19% in r²SCAN+rVV10 and 11% in PBE0-D4, with biases of +8%, +3%, +17% and +3%. Part of that is the measurements', as two of one compound differ by 13% on average, in the 39 that have several. In rev-vdW-DF2 the change between 92 like pairs was off by 14 kJ/mol (81% of its mean size), with the right sign in 40 of the 53 changes of 10 kJ/mol or more. On 29, the kelvins at which a measured pressure is reached were off by 8%, 12%, 8% and 12%, in that order of methods, and the pressures by a mean 1.0, 1.6, 1.0 and 1.7 powers of ten. For the 16 metal-organics, hypothetical packings included, log10 of the calculated pressure over the measured one averaged +1.2, +1.9, +0.1 and +2.4, and 9 M(acac)3's entropies of sublimation were 12 to 20% too high, which r²SCAN+rVV10's high enthalpies offset. Hypothetical packings were off by 24% in 25 enthalpies and 15% in 6 temperatures, in rev-vdW-DF2. The worst temperature, ZrBr4's, was off by -44%."], "members": [{"member": "Mo(C4H6)(C5H5)(allyl) in P2_1/c, COD 4116974", "rev-vdW-DF2": 100.6, "r²SCAN-D4": 93.2, "r²SCAN+rVV10": 107.5, "PBE0-D4": 89.7}, {"member": "W(C4H6)(C5H5)(allyl) in P2_1/c, hypothetical, packed as its analogue in COD 4116974", "rev-vdW-DF2": 97.1, "r²SCAN-D4": 89.7, "r²SCAN+rVV10": 103.9, "PBE0-D4": 87.9}], "agreement": {"margin": 2.0, "all methods": {"on_each_member's_sign": {"agree": 2, "disagree": 0}, "on_each_pair's_order": {"agree": 0, "disagree": 0, "too_close_to_tell": 1}}, "r²SCAN-D4 against rev-vdW-DF2": {"on_each_member's_sign": {"agree": 2, "disagree": 0}, "on_each_pair's_order": {"agree": 1, "disagree": 0}, "mean_difference": -7.4, "mean_absolute_difference_as_percent_of_the_mean_size": 7.5, "mean_absolute_difference_in_changes_between_members_as_percent_of_their_mean_size": 0.0}, "r²SCAN+rVV10 against rev-vdW-DF2": {"on_each_member's_sign": {"agree": 2, "disagree": 0}, "on_each_pair's_order": {"agree": 1, "disagree": 0}, "mean_difference": 6.85, "mean_absolute_difference_as_percent_of_the_mean_size": 6.9, "mean_absolute_difference_in_changes_between_members_as_percent_of_their_mean_size": 2.9}, "PBE0-D4 against rev-vdW-DF2": {"on_each_member's_sign": {"agree": 2, "disagree": 0}, "on_each_pair's_order": {"agree": 0, "disagree": 0, "too_close_to_tell": 1}, "mean_difference": -10.0, "mean_absolute_difference_as_percent_of_the_mean_size": 10.2, "mean_absolute_difference_in_changes_between_members_as_percent_of_their_mean_size": 48.6}}}]}